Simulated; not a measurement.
{"formula": "YMnAl", "space_group": "Imma", "property": "orbital make-up of the electronic states", "method": {"name": "r²SCAN, with Löwdin's projections of the states", "program": "our DFT code", "known_error": "In our tests on 61 crystals, our DFT code and VASP agreed within 0.05 eV on a centre and 1 point on a share nine times in ten, but another choice of orbitals often changes a share by 10 to 60% of itself, and typically moves a centre by 0.1 eV, or by 0.3 for an early metal's d and 0.7 for a metal's p."}, "notes": ["Our DFT code projects the states on free atoms' orbitals, made orthogonal by Löwdin's method, and our own script averages over energy, so counts and shares are approximate.", "A shell's centre is the mean energy of the middle 80% of its filled states, over all its element's atoms, and its marks are the means around their 10% and 90% points. Its count includes its share of the bonds, so a formally empty shell has one too.", "Energies are from the Fermi level, and states are counted down to −12 eV, or −17 for Y 4d and Al 3p. A shell may have gaps between its marks, so its centre is a mean and needn't be a level. Weight in a distant band can pull a mark far out, and the centre too.", "Densities of states are of both spins, and are converged to about 5%, except beside narrow peaks and in dips. Those at the Fermi level are averaged over about 0.1 eV, so beside a steep edge they take in its tail.", "The rest of the states lies in shells that aren't named, such as most elements' outer s, or in no orbital, as between the atoms. Most metals' empty p shells aren't projected on, so their neighbours' counts and shares take in part of that weight.", "The d shell of Y is wide enough to take in part of the neighbours' states, so its weight in the filled states and at the Fermi level can be too high.", "The remaining notes are on the crystal's structure and ground state.", "r²SCAN can give a metal moments that are too large, or that the real one lacks, and can choose the wrong order.", "r²SCAN's large moments on Mn made several metals' volumes over 5% too large in our tests."], "values": {"filled_shells": {"Y 4d": {"electrons_per_atom": 2.2, "centre_eV": -1.63, "lower_mark_eV": -4.6, "upper_mark_eV": -0.2}, "Mn 3d": {"electrons_per_atom": 5.5, "centre_eV": -3.07, "lower_mark_eV": -3.8, "upper_mark_eV": -1.0}, "Al 3p": {"electrons_per_atom": 2.6, "centre_eV": -2.4, "lower_mark_eV": -5.4, "upper_mark_eV": -0.5}}, "states_at_the_fermi_level_per_eV_per_atom": 0.79, "mean_states_per_eV_per_atom_in_ranges_from_the_fermi_level": {"−1.5 to 0 eV": 0.76, "−0.3 to 0 eV": 0.89, "0 to 0.3 eV": 0.65, "0 to 1.5 eV": 0.81}, "shares_at_the_fermi_level_percent": {"Y 4d": 38, "Mn 3d": 26, "Al 3p": 16, "the rest": 20}, "states_at_the_fermi_level_per_eV_per_atom_of_its_element": {"Y 4d": 0.9, "Mn 3d": 0.62, "Al 3p": 0.39}}, "structure": {"cell": {"a": 5.469, "b": 5.651, "c": 7.823}, "sites": [["Y", "4e", 0, 0.25, 0.6238], ["Mn", "4c", 0.25, 0.25, 0.25], ["Al", "4a", 0, 0, 0]], "relaxed_in": "r²SCAN", "starting_structure": "a calculated one from the Materials Project"}, "ground_state": {"method": "r²SCAN", "program": "our DFT code", "energy_above_hull_meV_per_atom": 0, "magnetic_order": "antiferromagnetic"}, "notes_on_the_results": {"notes": ["Within 1.5 eV of the Fermi level the density of states, per eV and atom and averaged over about 0.1 eV, is highest (1.09) at +1.30 eV. Within 1.5 eV of the Fermi level it is lowest (0.61) at +0.45 eV."]}, "run_times": {"this_property": ["Our DFT code, r²SCAN single point with density of states (6 atoms, 9×9×9 k-mesh, 17×17×17 k-mesh for the density of states, spin-polarised): 61 s on 16 vCPUs (AMD EPYC)."]}}